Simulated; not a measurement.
{"material": "Cr₃Si on GaN(10-10)", "family": "contacts to nitride semiconductors", "design": {"semiconductor": "GaN", "face": "(10-10)", "contact": "Cr3Si"}, "name": "Cr₃Si on GaN(10-10)", "semiconductor": "GaN", "semiconductor_face": "(10-10)", "contact": "Cr3Si", "contact_structure": "A15", "contact_space_group": "Pm-3n", "spin": "none, so any magnetic order is left out", "terminating_element": null, "segregated_element": null, "method": "Periodic cells of alternating semiconductor and contact, each with two interfaces and its own orientation of the contact, which takes the strain. The learned potential PET-MAD chose each cell's endings and arrangement. Our DFT code then relaxed all but the semiconductor's middle in r²SCAN (PAW, 480 eV). A barrier joins r²SCAN's Fermi level to the bulk's HSE06 band edges through the electrostatic potential in that middle, with spin–orbit coupling in the valence edge. It and the interface energy are means of the cell's two interfaces. The interface energy is against the bulk semiconductor and the strained contact, whose strain energy is the learned potential's, at the chemical potentials given, which are in the middle of any range that is left free, and against the pure element for any added atoms. That with no reservoir has each cell at the potentials that favour it least, of those that the two crystals allow. A relaxation has settled once its forces are under 0.12 eV/Å and the next step promises under 0.03 eV, or once they are under 0.35 eV/Å and two steps have gained under 0.03 eV.", "check_against_measurements": {"summary": "This method failed its comparison with measurements on such contacts. Against published electron barriers of 13 contacts on GaN and AlN, it was 1.16 eV off (root mean square), though studies of n-type and p-type layers differ by more than that among themselves. Within one study, the difference between two contacts was 1.00 eV off, which is worse than the 0.42 eV of predicting none. AlGaN₂, BN, most compounds and interface energies are unchecked. That comparison came before the search was made to favour stoichiometric faces, and a rerun of most of its cases was still worse than predicting none. The calculated gaps of GaN and AlN are 3.15 and 5.61 eV, against a measured 3.43 (Liu et al., MRS Proceedings) and 6.02 (Physical Review B 82, 075208, 2010). So these values are this method's, and aren't known to be a real contact's.", "properties": {}}, "notes": ["with one cell, the barrier is that of the arrangement found, and another search could give a different one", "every interface is clean and at 0 K; the search lets the outer 3 to 4 Å of each crystal mix, which for a reactive metal can take up most or all of the contact, as that may be only 11 Å thick", "the search is short and can miss the lowest arrangement, and the barriers have no image lowering or band bending", "the k-mesh is shifted to leave out the zone's centre, so states at a band's very edge aren't sampled; a negative barrier means that the Fermi level lies in the band, and its size is rough", "VASP supplied the band edges' small steps from the k-mesh to the true extrema, and the spin–orbit shift", "in choosing the cells, any more or less N than a stoichiometric face has was priced at whichever end of the semiconductor's range of chemical potentials favours it least"], "caution": "Some of these results are doubtful; see the notes after them.", "electron_barrier_eV": 0.57, "hole_barrier_eV": 2.59, "hse06_band_gap_eV": 3.15, "interface_energy_J_per_m2": 2.54, "interface_energy_with_no_reservoir_J_per_m2": 2.66, "values_are": "means over the cells", "cells_without_a_result": 0, "barrier_standard_error_eV": 0.38, "barrier_standard_error_is": "from the difference between a cell's two interfaces", "chemical_potentials_against_the_elements_eV": {"Ga": -0.65, "N": -0.65, "Cr": -0.23, "Si": -0.7}, "cells": [{"contact_face": "(111)", "contact_strains_percent": [0.7, -5.3], "area_angstrom2": 33.1, "formula": "Cr29Ga31N31Si9", "electron_barrier_eV": 0.57, "hole_barrier_eV": 2.59, "interface_energy_J_per_m2": 2.54, "rough_electron_barriers_at_the_semiconductors_upper_and_lower_faces_from_the_field_in_its_middle_eV": [0.19, 0.95], "k_mesh": [6, 6, 1], "largest_force_eV_per_angstrom": 0.113, "relaxation_settled": true, "thickest_mixed_layer_angstrom": 0.0, "contact_atoms": 38, "contact_atoms_over_3.6_angstrom_from_the_semiconductors": 21, "structure_from_the_learned_potential": {"lattice_angstrom": [[3.188, 5.194, 0.0], [-3.188, 5.194, 0.0], [-1.862, -1.084, 34.438]], "species": ["Si", "Cr", "Cr", "Cr", "Si", "Cr", "Cr", "Cr", "Si", "Cr", "Cr", "Cr", "N", "Ga", "Ga", "N", "Ga", "N", "N", "Ga", "N", "Ga", "Ga", "N", "Ga", "N", "Ga", "N", "Ga", "N", "Ga", "N", "Ga", "N", "Ga", "N", "Ga", "N", "Ga", "N", "Ga", "N", "Ga", "N", "Ga", "N", "Ga", "N", "Ga", "N", "Ga", "N", "Ga", "N", "Ga", "Ga", "N", "N", "Ga", "N", "Ga", "N", "Ga", "Ga", "N", "N", "Ga", "N", "N", "Ga", "N", "Ga", "Ga", "N", "Cr", "Cr", "Si", "Cr", "Cr", "Cr", "Si", "Cr", "Cr", "Cr", "Si", "Cr", "Cr", "Cr", "Si", "Cr", "Cr", "Cr", "Si", "Cr", "Cr", "Cr", "Si", "Cr", "Cr", "Cr"], "cartesian_positions_angstrom": [[0.018, 8.131, -13.042], [0.845, 2.52, -12.45], [1.625, 6.4, -12.406], [-2.401, 5.117, -12.393], [0.023, 4.648, -11.763], [-0.76, 6.816, -11.116], [-1.629, 3.023, -11.051], [2.407, 4.181, -10.97], [0.004, 1.408, -10.528], [-1.614, 4.892, -9.89], [0.996, 5.603, -9.805], [0.208, 3.564, -9.322], [2.943, 5.328, -9.275], [0.027, 7.8, -9.028], [0.003, 5.25, -7.391], [0.028, 3.238, -7.416], [-0.048, 10.36, -7.313], [-0.001, 8.427, -7.248], [-1.617, 5.824, -6.466], [-1.552, 2.601, -6.445], [1.587, 5.847, -6.411], [-1.618, 7.774, -6.427], [1.591, 5.19, -4.572], [1.586, 3.233, -4.604], [-1.594, 5.191, -4.589], [-1.583, 3.24, -4.611], [0.0, 2.599, -3.682], [0.0, 0.642, -3.682], [0.0, 7.792, -3.682], [0.0, 5.836, -3.682], [0.0, 0.002, -1.841], [0.0, 8.433, -1.841], [0.0, 5.196, -1.841], [0.0, 3.239, -1.841], [1.594, 2.599, -0.92], [-1.594, 5.836, -0.92], [-1.594, 2.599, -0.92], [1.594, 5.836, -0.92], [-1.594, 5.196, 0.92], [-1.594, 3.239, 0.92], [1.594, 5.196, 0.92], [1.594, 3.239, 0.92], [0.0, 7.792, 1.841], [0.0, 5.836, 1.841], [0.0, 2.599, 1.841], [0.0, 0.642, 1.841], [0.0, 5.196, 3.682], [0.0, 3.239, 3.682], [0.0, 0.002, 3.682], [0.0, 8.433, 3.682], [-1.593, 2.6, 4.59], [1.594, 5.84, 4.605], [1.594, 2.596, 4.58], [-1.595, 5.834, 4.609], [1.597, 5.196, 6.426], [-1.596, 5.187, 6.432], [1.592, 3.242, 6.425], [-1.592, 3.233, 6.453], [-0.017, 7.79, 7.326], [0.002, 5.833, 7.363], [0.018, 2.594, 7.338], [-0.002, 0.639, 7.374], [0.002, 5.184, 9.172], [0.004, 10.376, 9.191], [-0.023, 8.429, 9.181], [0.032, 3.234, 9.21], [1.592, 7.754, 9.993], [-1.596, 5.889, 10.093], [1.595, 5.795, 10.148], [-1.574, 7.834, 10.183], [-1.707, 3.329, 11.712], [-1.468, 5.23, 11.857], [1.473, 5.424, 12.054], [1.645, 3.09, 12.217], [-0.223, 3.31, 12.908], [0.353, 7.73, 12.939], [-1.908, 6.872, 13.63], [-0.21, 5.244, 14.065], [2.157, 3.999, 14.087], [2.052, 6.603, 14.222], [-1.863, 3.616, 14.84], [0.56, 3.119, 15.469], [-0.296, 7.026, 15.5], [-2.719, 5.732, 15.569], [1.305, 5.289, 16.129], [-1.048, 4.866, 16.798], [-0.27, 8.764, 16.795], [-1.074, 2.282, 16.801], [-1.864, 7.039, 17.464], [0.529, 6.597, 18.107], [2.91, 5.308, 18.115], [0.528, 4.017, 18.118], [-1.858, 3.578, 18.766], [-1.062, 8.331, 19.416], [-0.255, 1.843, 19.421], [-1.057, 5.749, 19.424], [1.332, 5.316, 20.072], [-2.655, 4.872, 20.73], [-0.255, 3.58, 20.746], [0.515, 7.487, 20.731]]}, "structure_relaxed_in_r2scan": {"lattice_angstrom": [[3.188, 5.194, 0.0], [-3.188, 5.194, 0.0], [-1.818, -1.012, 34.484]], "species": ["Si", "Cr", "Cr", "Cr", "Si", "Cr", "Cr", "Cr", "Si", "Cr", "Cr", "Cr", "N", "Ga", "Ga", "N", "Ga", "N", "N", "Ga", "N", "Ga", "Ga", "N", "Ga", "N", "Ga", "N", "Ga", "N", "Ga", "N", "Ga", "N", "Ga", "N", "Ga", "N", "Ga", "N", "Ga", "N", "Ga", "N", "Ga", "N", "Ga", "N", "Ga", "N", "Ga", "N", "Ga", "N", "Ga", "Ga", "N", "N", "Ga", "N", "Ga", "N", "Ga", "Ga", "N", "N", "Ga", "N", "N", "Ga", "N", "Ga", "Ga", "N", "Cr", "Cr", "Si", "Cr", "Cr", "Cr", "Si", "Cr", "Cr", "Cr", "Si", "Cr", "Cr", "Cr", "Si", "Cr", "Cr", "Cr", "Si", "Cr", "Cr", "Cr", "Si", "Cr", "Cr", "Cr"], "cartesian_positions_angstrom": [[-0.02, 8.1, -13.039], [0.796, 2.494, -12.456], [1.586, 6.375, -12.429], [-2.466, 5.075, -12.392], [-0.026, 4.623, -11.784], [-0.797, 6.787, -11.098], [-1.66, 2.998, -11.055], [2.338, 4.125, -10.973], [-0.055, 1.352, -10.524], [-1.67, 4.853, -9.894], [0.871, 5.635, -9.844], [0.161, 3.56, -9.35], [2.889, 5.3, -9.264], [0.051, 7.816, -9.021], [0.023, 5.289, -7.433], [0.034, 3.248, -7.436], [-0.043, 10.377, -7.31], [0.006, 8.449, -7.228], [-1.604, 5.841, -6.466], [-1.543, 2.618, -6.444], [1.599, 5.865, -6.396], [-1.614, 7.791, -6.434], [1.591, 5.193, -4.585], [1.586, 3.237, -4.592], [-1.591, 5.197, -4.608], [-1.581, 3.248, -4.595], [0.0, 2.599, -3.682], [0.0, 0.642, -3.682], [0.0, 7.792, -3.682], [0.0, 5.836, -3.682], [0.0, 0.002, -1.841], [0.0, 8.433, -1.841], [0.0, 5.196, -1.841], [0.0, 3.239, -1.841], [1.594, 2.599, -0.92], [-1.594, 5.836, -0.92], [-1.594, 2.599, -0.92], [1.594, 5.836, -0.92], [-1.594, 5.196, 0.92], [-1.594, 3.239, 0.92], [1.594, 5.196, 0.92], [1.594, 3.239, 0.92], [0.0, 7.792, 1.841], [0.0, 5.836, 1.841], [0.0, 2.599, 1.841], [0.0, 0.642, 1.841], [0.0, 5.196, 3.682], [0.0, 3.239, 3.682], [0.0, 0.002, 3.682], [0.0, 8.433, 3.682], [-1.594, 2.597, 4.595], [1.594, 5.836, 4.602], [1.593, 2.592, 4.583], [-1.595, 5.83, 4.606], [1.591, 5.188, 6.431], [-1.601, 5.179, 6.439], [1.588, 3.232, 6.418], [-1.597, 3.224, 6.45], [-0.024, 7.776, 7.333], [-0.004, 5.82, 7.358], [0.016, 2.58, 7.341], [-0.008, 0.626, 7.366], [-0.01, 5.168, 9.19], [-0.006, 10.36, 9.204], [-0.034, 8.412, 9.171], [0.026, 3.219, 9.188], [1.587, 7.726, 9.974], [-1.608, 5.864, 10.085], [1.584, 5.776, 10.139], [-1.587, 7.804, 10.187], [-1.679, 3.3, 11.676], [-1.526, 5.211, 11.885], [1.445, 5.412, 12.075], [1.66, 3.047, 12.201], [-0.21, 3.316, 12.881], [0.417, 7.759, 12.96], [-1.875, 6.908, 13.628], [-0.209, 5.262, 14.016], [2.208, 4.052, 14.104], [2.073, 6.616, 14.209], [-1.824, 3.63, 14.854], [0.583, 3.158, 15.469], [-0.286, 7.044, 15.508], [-2.695, 5.744, 15.571], [1.304, 5.317, 16.128], [-1.046, 4.898, 16.819], [-0.255, 8.784, 16.798], [-1.062, 2.303, 16.814], [-1.861, 7.07, 17.477], [0.534, 6.633, 18.116], [2.918, 5.342, 18.129], [0.538, 4.045, 18.128], [-1.853, 3.61, 18.788], [-1.063, 8.368, 19.444], [-0.252, 1.868, 19.443], [-1.06, 5.784, 19.452], [1.335, 5.347, 20.095], [-2.656, 4.918, 20.764], [-0.261, 3.623, 20.773], [0.53, 7.516, 20.755]]}}], "notes_on_the_results": {"notes": ["at electron barriers under 0.29 eV the Fermi level is inside r²SCAN's own conduction band, whose electrons may hold the barrier up", "the search could add or remove atoms at the chemical potentials given, as if from a reservoir, and the interface energy includes what that gained; had the two crystals been their only source, with pure elements left over, the same cells would give 2.66 J/m², or less if those elements reacted in turn"]}, "run_times": ["structure search with the learned potential PET-MAD (100 atoms): 423 s on 16 vCPUs (Intel Xeon).", "r²SCAN relaxation in our DFT code (100 atoms): 324 s on 16 vCPUs (AMD EPYC).", "r²SCAN single point in our DFT code (100 atoms): 1,299 s on 16 vCPUs (Intel Xeon)."]}